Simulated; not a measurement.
{"step": "Si2H6* → 2 SiH3*", "covered_by": "(CH3)3CN*, 5 in the cell, or 3.0 a nm²", "face": "Mo(321)", "about": "Part of a network of reactions for the thermal atomic layer deposition of Mo on itself. The slab was cut from the crystal at rev-vdW-DF2's lattice (a = 3.149 Å), and is 8.2 Å thick, with its lowest 45% of atoms held. It has narrow (110) terraces, between close-packed steps. In rev-vdW-DF2's tests of this slab with Cl, CO and an adatom, a finer k-mesh than the energies' moved an energy of adsorption by up to 0.02 eV (0.9%), a wider cell (where the site was the same) by 0.010 eV (0.5%), and more held layers by 0.007 eV (0.4%), where the percentages are of those energies' mean size.", "method": "Plane-wave PAW DFT in our DFT code. rev-vdW-DF2 made the structures and vibrations, from starts that learned potentials proposed, and r²SCAN+rVV10, optB88-vdW and RPBE are single points on those structures. optB88-vdW is close kin to rev-vdW-DF2, so their agreement shows little. RPBE has no dispersion, so it binds large fragments too weakly, to the slab and to each other. A star marks what is adsorbed. Energies are electronic, with no zero-point energy unless they say so. PET-MAD ran with D3 dispersion. The slab is Mo99, with its lowest 45 atoms held, in a cell of 1.67 nm² by 27.5 Å, with a dipole correction. Its k-mesh is 2×2 shifted for structures and 2×2 shifted for energies, which are extrapolated from a Gaussian smearing of 0.2 eV. Each energy had a search for lower electronic states. rev-vdW-DF2's also tested for a magnet, and the other methods have spin only where it found one. In a bond or a structure the slab's atoms are marked (s) and the layer's (l), and z is from the slab's highest atom under the layer alone. Atoms count as bonded within 1.22 times the sum of their covalent radii plus 0.1 Å, and hollows of different stacking aren't told apart. Wavenumbers are with the slab held still, so by the reduced mass the stretch of a bond to one of its atoms is too low, by up to about half where that atom is much the lighter. The layer is held still too, so the stretch of a heavy atom's bond to one of its light atoms can be several times too low. The layer's copies are spectators, and whatever the equation names is added to them. Every structure has that same count, which stay whole on the slab but are arranged anew, and its energy is taken against the layer alone, as its own search arranged it, which needn't be the lowest way. What is added can squeeze the spectators into the rest of a small cell, which can cost more than on a wide face at this coverage. Only a metal atom that is added, bare or in a complex, may bond to spectators, and not if one of its ligands is their like. Any other bond to one counts as another species, and so as another step. Whether such a layer would form, or last at a process's temperature, isn't tested here. Each reactant and product is at its lowest found, in a cell of its own with the whole layer. But Si2H6* was sought by landing the free molecule, so a lower form may lie behind a barrier. A path may pass through such a form, and the values still count from the given one.", "the_layer_alone_in_rev-vdW-DF2": {"copies_by_their_bonds": {"N to 3 Mo": 4, "N to 2 Mo": 1}}, "search": "The learned potential PET-MAD began 36 scans and 80 guesses with the bonds half made, and refined the lowest. DFT tried 1 of its lowest paths, and a lower one may exist. Moves between sites, of the spectators too, are taken to be faster than the step.", "known_errors": ["Against 15 barriers of small molecules on Ru, Rh, Ir and NiAl, derived from measurements (three are those of functionals that match molecular beams, one of them RPBE), the mean absolute error was 0.41 eV (46% of the mean size) in rev-vdW-DF2, 0.50 (55%) in r²SCAN+rVV10, 0.35 (39%) in optB88-vdW and 0.16 (18%) in RPBE. On average rev-vdW-DF2 put the 7 from the gas 0.56 eV (77%) too low, the 5 splittings on the surface 0.29 eV (31%) too low and the 3 recombinations 0.28 eV (22%) too high. In rev-vdW-DF2, 29 differences between them of over 0.2 eV (0.87 on average) were 58% off, and 86% had the right sign. So rev-vdW-DF2 missed our pass mark (0.2 eV and 25%, with differences under 50% off and 85% right in sign). RPBE met it. Trends between faces are barely tested. No measured case had a halogen, a precursor or a large ligand, or was on Mo or a silicide.", "That check is of clean faces. Among spectators only two values were checked, water's binding among O on Ru and CO's barrier to burning among O on Rh (with 0.44 of a layer, against the measured 0.5), and the mean absolute error was 0.18 eV (20% of the mean size) in rev-vdW-DF2, 0.33 (37%) in r²SCAN+rVV10, 0.18 (21%) in optB88-vdW and 0.27 (30%) in RPBE. These are too few for a pass.", "A lower arrangement may exist. A fragment that is no step's reactant has seldom had such a start.", "Of 161 random states and tops on covered faces, a search twice as long from another seed found one lower by over 0.1 eV for 29 (18%), by 1.12 eV at most, and only a higher one for 25. It found one for 1 of the 2 that had none.", "In 14 random cases with no spin in the narrower cells, VASP's r²SCAN+rVV10 gave the saddles' heights over their two ends within 0.008 eV of this program's on average (1.0% of their mean size), and 0.04 eV at worst."], "outcome": "On the lowest proposed path DFT couldn't converge this step's saddle, so the barrier is only an estimate, which may be too high or too low. The top is no stationary point: DFT relaxed it with its reacting coordinates held where PET-MAD's path was highest, and with springs on any other bond within the adsorbate that was about to part. ", "entrance": "PET-MAD pressed the molecule through the layer onto the slab and lifted it off in several ways, and DFT relaxed only the highest point of the lowest one or two, with the height of its centre held and springs that keep its bonds from stretching far, which can raise it. A point whose layer then moved by over 0.8 Å is passed over, so the easiest way in may be lower. It lay 6.8 Å from the slab, and at -0.13 eV against the free molecule in rev-vdW-DF2. So no clear barrier over the gas was seen, but the potential may hide one further in. The layer moved by up to 0.4 Å in that relaxation, so a point further in may lie higher.", "in_rev-vdW-DF2": {"apart": {"SiH3*": "Si to 6 Mo; H to 1 Mo (×2)"}, "at_the_top": {"bonds_to_the_slab_Å": {"Si1–Mo(s)": [2.58, 2.61], "H4–Mo(s)": [1.9], "Si5–Mo(s)": [2.5, 2.51, 2.61], "H6–Mo(s)": [1.87], "H8–Mo(s)": [1.86]}, "own_bonds_Å": {"Si1–H2": 1.49, "Si1–H3": 1.52, "Si1–H4": 1.63, "Si1–Si5": 2.8, "Si5–H6": 1.72, "Si5–H7": 1.5, "Si5–H8": 1.69}, "bader_charge_e": -0.86, "bader_charges_e": {"Si1": 1.56, "H2": -0.66, "H3": -0.66, "H4": -0.59, "Si5": 1.21, "H6": -0.54, "H7": -0.62, "H8": -0.56}, "work_function_eV": {"the_layer_alone": 3.45, "with_it": 3.54}, "wavenumbers_cm-1": "94 150 179 233 306 329 389 426 445 481 500 625 649 693 949 1045 1139 1315 1418 1440 1462 2007 2077 2180", "to_the_nearest_spectators_Å": ["H2–H(l) 1.97", "H4–H(l) 2.29", "Si5–H(l) 2.59"], "structure_Å": "Si1 0.00 0.00 1.77; H2 -0.64 1.33 2.00; H3 0.32 -0.43 3.19; H4 -1.35 -0.87 1.51; Si5 1.26 -2.47 1.42; H6 2.43 -1.21 1.48; H7 1.48 -2.81 2.87; H8 1.87 -3.94 0.83; Mo(s) 1.77 -0.39 -0.07; Mo(s) -0.67 -1.77 -0.02; Mo(s) 1.43 -3.39 -0.90; H(l) -1.68 2.82 2.74; H(l) -2.14 -2.80 2.45; H(l) 3.61 -3.45 1.92"}}, "notes": ["In rev-vdW-DF2 the minimum just before the top lies 1.52 eV below the lowest state that the reactant's own search found, so no energy or rate is taken from that state.", "Some of the clean face's values are from a cell of another width.", "Past the top further bonds part, to give SiH3* + SiH* + 2 H*, so the path doesn't end at the equation's products."], "run_times": ["a search for a fragment's layers with the learned potential PET-MAD (225 atoms): 6,111 s on 16 vCPUs (AMD EPYC).", "anneals by molecular dynamics, and relaxations with a learned potential, and not DFT (169 atoms): 160 s on one shared H100.", "relaxations with a learned potential, and not DFT (169 atoms): 2 s on one shared H100.", "rev-vdW-DF2 relaxation of a slab in our DFT code, 5 runs (169 atoms): 235 to 468 s each on 16 vCPUs (AMD EPYC).", "rev-vdW-DF2 single point on a slab in our DFT code, with a search for lower electronic states, 3 runs (169 to 177 atoms): 89 to 1,796 s each on 16 vCPUs (AMD EPYC, Intel Xeon).", "a search for a fragment's poses with the learned potential PET-MAD (107 atoms): 509 s on 16 vCPUs (AMD EPYC).", "a search for a step's saddles with the learned potential PET-MAD, 2 runs (107 to 177 atoms): 2,764 to 5,867 s each on 16 vCPUs (AMD EPYC, Intel Xeon).", "a search for a fragment's poses among spectators with the learned potential PET-MAD (177 atoms): 2,138 s on 16 vCPUs (Intel Xeon).", "rev-vdW-DF2 search for a saddle and its ends in our DFT code, with the learned potential PET-MAD choosing the steps (177 atoms): 6,684 s on 16 vCPUs (Intel Xeon).", "r²SCAN+rVV10 single point on a slab in our DFT code, with a search for lower electronic states, 2 runs (169 to 177 atoms): 303 to 481 s each on 16 vCPUs (AMD EPYC, Intel Xeon).", "optB88-vdW single point on a slab in our DFT code, with a search for lower electronic states, 2 runs (169 to 177 atoms): 103 to 182 s each on 16 vCPUs (AMD EPYC, Intel Xeon).", "RPBE single point on a slab in our DFT code, with a search for lower electronic states, 2 runs (169 to 177 atoms): 87 to 129 s each on 16 vCPUs (Intel Xeon).", "rev-vdW-DF2 force constants of an adsorbate by finite differences in our DFT code, 2 runs (177 atoms): 1,641 to 1,931 s each on 16 vCPUs (Intel Xeon)."]}